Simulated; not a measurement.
{"formula": "RbFe(SO4)2", "space_group": "P-3", "property": "altermagnetism and spin splitting", "method": {"name": "r²SCAN+U (U = 2.5 eV on Fe)", "program": "dft", "known_error": "Its classing of a given order agreed with a second analysis for all 137 antiferromagnets in our tests, so it is as sure as the calculated order and structure."}, "notes": ["These values belong to the calculated collinear order, which may well not be the real one, and another order would have others.", "The remaining notes are on the crystal's structure and ground state.", "In our tests on oxides, the gap in r²SCAN with a U missed measured ones by 0.5 eV on average, and was about as often too wide as too narrow.", "r²SCAN+U can choose the wrong magnetic order, or give one to a crystal that really has none."], "values": {"is_altermagnet": false, "largest_spin_moment_within_a_sphere_μB": 4.07}, "structure": {"cell": {"a": 4.871, "c": 8.328}, "sites": [["Rb", "1a", 0, 0, 0], ["Fe", "1b", 0, 0, 0.5], ["S", "2d", "1/3", "2/3", 0.2964], ["O", "2d", "1/3", "2/3", 0.1222], ["O", "6g", 0.0703, 0.36, 0.3569]], "relaxed_in": "r²SCAN+U (U = 2.5 eV on Fe)", "starting_structure": "a calculated one from the Materials Cloud three-dimensional crystals database, as copied in the data set Massive Atomic Diversity"}, "ground_state": {"method": "r²SCAN+U", "program": "dft", "energy_above_hull_meV_per_atom": 0, "magnetic_order": "antiferromagnetic"}, "notes_on_the_results": {"notes": ["In the calculated order, spins are opposed in 2/3 of the Fe–Fe pairs at 4.87 Å. The real crystal's pattern can be another.", "It isn't an altermagnet, since a translation takes one spin's atoms to the other's, which makes the two spins' bands the same at every k-point. None of the orders that were searched is one."]}}